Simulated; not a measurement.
{"material": "amorphous Ge₂₆As₅Te₄₄Se₂₅", "nominal_atomic_percent": {"As": 5.0, "Ge": 26.0, "Se": 25.0, "Te": 44.0}, "how_its_cells_were_made": "A learned potential (a NEP) cooled 6 melts of about 100 atoms (starting temperature 1200 K) at 0.7 K/ps, under 0.3 GPa, and another, PET-MAD, annealed them. VASP, in r²SCAN+rVV10 without spin, then relaxed each glass's atoms and volume at 0 K. The melts were cooled under a load, which was chosen to bring six trial glasses near their measured densities. So fast a quench leaves more disorder than a real glass has, and the composition may really crystallise or unmix.", "cell": "Number 2 of 6. One cell's values scatter about the glass's.", "atoms_in_the_cell": {"As": 6, "Ge": 26, "Se": 25, "Te": 44}, "structure": {"method": "A learned potential's quench, last relaxed in r²SCAN+rVV10 by our DFT code.", "cubic_cell_side_angstrom": 14.88, "positions_angstrom": {"As": [[14.29, 8.47, 1.34], [8.34, 4.3, 3.11], [3.8, 12.91, 1.72], [6.48, 12.32, 12.55], [6.55, 0.99, 12.81], [8.52, 4.39, 5.57]], "Ge": [[2.28, 4.98, 3.19], [12.65, 10.11, 2.16], [14.1, 12.51, 11.2], [4.08, 1.39, 0.67], [3.4, 7.66, 8.69], [8.57, 3.24, 8.81], [2.47, 2.29, 11.87], [5.07, 9.86, 0.1], [13.65, 14.56, 13.94], [9.61, 6.7, 9.72], [2.99, 4.79, 9.77], [12.12, 13.57, 2.35], [9.34, 2.73, 0.18], [0.98, 9.32, 11.41], [2.36, 1.69, 8.46], [7.18, 7.7, 2.77], [3.81, 6.01, 0.2], [9.82, 4.6, 12.05], [14.55, 0.04, 10.5], [8.09, 13.89, 7.15], [6.6, 12.3, 10.08], [5.73, 2.82, 14.27], [8.35, 0.98, 5.65], [14.76, 7.53, 3.6], [4.35, 13.18, 7.24], [11.94, 13.49, 6.81]], "Se": [[6.5, 7.94, 0.48], [1.6, 9.18, 9.03], [2.2, 7.15, 4.13], [4.29, 12.3, 9.46], [2.81, 5.62, 7.55], [2.06, 0.07, 10.35], [12.63, 12.63, 13.07], [5.86, 6.26, 4.27], [12.24, 0.55, 0.8], [10.09, 2.63, 6.14], [4.24, 2.75, 9.96], [1.3, 11.63, 11.99], [1.0, 14.25, 14.67], [10.7, 10.2, 0.9], [9.23, 6.5, 2.65], [11.11, 3.67, 13.77], [13.67, 1.39, 12.28], [7.51, 4.27, 0.02], [4.25, 4.35, 13.23], [6.33, 12.71, 6.01], [13.93, 12.12, 1.94], [7.67, 14.35, 9.45], [4.13, 6.65, 10.73], [3.98, 0.59, 6.94], [1.01, 4.09, 10.79]], "Te": [[14.38, 9.26, 5.49], [5.08, 9.25, 7.43], [11.17, 6.1, 6.53], [2.54, 9.5, 0.7], [13.78, 6.11, 13.11], [13.74, 5.07, 6.35], [8.34, 0.03, 3.28], [1.25, 5.09, 0.83], [4.23, 14.54, 13.64], [1.36, 2.07, 0.15], [4.24, 0.25, 2.99], [13.35, 5.34, 3.63], [10.9, 8.31, 8.12], [11.29, 0.21, 8.76], [14.34, 12.48, 7.23], [6.24, 11.92, 1.19], [7.57, 9.81, 4.16], [13.67, 1.54, 8.55], [8.81, 11.42, 13.29], [0.36, 14.04, 4.96], [13.14, 10.88, 9.48], [9.8, 12.37, 2.35], [4.77, 4.57, 2.45], [7.63, 3.39, 11.43], [7.85, 10.12, 9.34], [4.14, 11.21, 3.74], [12.52, 0.14, 4.62], [2.53, 8.03, 13.2], [11.84, 9.67, 4.59], [1.69, 2.81, 4.55], [11.04, 4.48, 9.68], [9.85, 12.0, 6.62], [7.34, 5.8, 8.73], [0.0, 1.84, 2.62], [9.47, 7.18, 12.28], [8.61, 0.32, 14.31], [7.29, 7.87, 6.34], [12.46, 6.74, 0.59], [10.01, 11.08, 10.8], [6.46, 2.79, 6.08], [13.39, 8.37, 11.54], [5.07, 10.11, 12.38], [10.54, 3.11, 2.48], [2.46, 11.83, 5.9]]}}, "density": {"method": "The volume that VASP's r²SCAN+rVV10 gave after the learned potential's quench.", "known_error": "It was about 4% under the measured density in 32 chalcogenide glasses and films.", "g_per_cm3": 5.0}, "thermal_conductivity": {"method": "Calculated by the harmonic theory of Allen and Feldman, in r²SCAN+rVV10 without spin, by our plane-wave PAW DFT code. That relaxed the cell's atoms again at its volume, to 0.003 eV/Å, and found its force constants by perturbation theory, at 300 eV and Γ. They were interpolated to 4×4×4 wavevectors, with the long-ranged forces of the Born charges. A mode's diffusivity sums its couplings to the others by the heat flux, and we gave that sum's delta function a Gaussian's standard deviation of 0.33 meV, which is four spacings of the lower half of the modes. The modes have Bose–Einstein statistics, and the structure is frozen at every temperature. Anharmonicity, the long free paths of sound waves, any electrons' heat and a film's interfaces are left out.", "known_error": "It usually reads low, and it failed its check on changes. For about 35 chalcogenide glasses and films at room temperature, it gave a median of about 0.75 of the measured value, and 0.6 to 1.15 for eight in ten. Most bulk selenides read about 0.7, as did Ge₂Sb₂Te₅, the best-measured film, while one laboratory's films and two Te-rich glasses mostly read high. It followed the changes among bulk Ge–Ga–Se glasses, but among like tellurides it did worse than assuming none. Other temperatures are unchecked, and many such glasses soften or crystallise below 600 K.", "at_300_k_w_per_m_k": 0.131, "along_x_y_and_z_at_300_k_w_per_m_k": [0.114, 0.128, 0.151], "by_temperature_w_per_m_k": {"100 K": 0.122, "150 K": 0.127, "200 K": 0.129, "250 K": 0.13, "300 K": 0.131, "400 K": 0.132, "500 K": 0.132, "600 K": 0.132}}, "dielectric_response": {"method": "Perturbation theory in r²SCAN+rVV10 by our DFT code, on one shifted k-point, with the ions' part from the harmonic modes at Γ. One soft mode can dominate that part in a cell.", "known_error": "These weren't checked against measurements, and defect levels in a quenched cell's gap can inflate them. In 99 chalcogenide cells the electronic constant was a median 6% above that of a method in VASP, and the static one 9%. In this cell, the program warned that the k-points may be too few for this response.", "electronic_dielectric_constant": 12.3, "static_dielectric_constant": 21.6, "mean_born_charges_e": {"As": 0.84, "Ge": 2.27, "Se": -1.64, "Te": -0.53}}, "run_times": ["r²SCAN+rVV10 relaxation, perturbation theory with a field and Allen–Feldman sums in our DFT code (101 atoms): 2,999 s on 16 vCPUs (AMD EPYC)."]}